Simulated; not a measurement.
{"series": "Ions by the loss of F from SiF₃₋ₙ(OMe)ₙ, in the gas", "what_changes": "the number of F ligands that OMe replaces, n", "about": "These values are gathered from the members' own records, and the series may have further members that aren't given here. A pair of members is compared in the methods that have both. The methods disagree on it if two put it in opposite orders, each by more than any stated margin, and it's otherwise too close to tell if one is within that margin. Signs are counted likewise. A percentage is null where the mean size is within the margin. Agreement between methods doesn't show that they're right.", "quantities": [{"quantity": "the threshold at 0 K of dissociative attachment, with the electron on what is lost, in eV", "methods_and_checks": ["A threshold is the least energy that an electron has to bring for the parts at rest, with no barrier or resonance calculated, and a negative one means that the step gives out energy. Single points in PySCF, in a triple-zeta basis with diffuse functions (quadruple zeta for CCSD(T)), on ωB97X-D3(BJ) structures, with a shared spin–orbit shift and, unless the value is vertical, zero-point energy. A member may never have been made. Each ion has the lowest form that any start reached. Other isomers weren't searched for, and may lie lower. Thresholds of attachment aren't checked against measurements."], "members": [{"member": "e⁻ + SiF3 → SiF2 + F⁻", "ωB97M-V": 0.94, "PBE0-D3(BJ)": 1.29, "r²SCAN-D4": 1.5, "B2GP-PLYP-D3(BJ)": 1.16, "CCSD(T)": 1.16}, {"member": "e⁻ + SiF2(OMe) → SiF(OMe) + F⁻", "ωB97M-V": 0.95, "PBE0-D3(BJ)": 1.27, "r²SCAN-D4": 1.46, "B2GP-PLYP-D3(BJ)": 1.14, "CCSD(T)": 1.14}, {"member": "e⁻ + SiF(OMe)2 → Si(OMe)2 + F⁻", "ωB97M-V": 1.02, "PBE0-D3(BJ)": 1.31, "r²SCAN-D4": 1.49, "B2GP-PLYP-D3(BJ)": 1.18, "CCSD(T)": 1.17}], "agreement": {"margin": 0.05, "all methods": {"on_each_member's_sign": {"agree": 3, "disagree": 0}, "on_each_pair's_order": {"agree": 0, "disagree": 0, "too_close_to_tell": 3}}, "PBE0-D3(BJ) against ωB97M-V": {"on_each_member's_sign": {"agree": 3, "disagree": 0}, "on_each_pair's_order": {"agree": 0, "disagree": 0, "too_close_to_tell": 3}, "mean_difference": 0.32, "mean_absolute_difference_as_percent_of_the_mean_size": 33.0, "mean_absolute_difference_in_changes_between_members_as_percent_of_their_mean_size": 75.0}, "r²SCAN-D4 against ωB97M-V": {"on_each_member's_sign": {"agree": 3, "disagree": 0}, "on_each_pair's_order": {"agree": 0, "disagree": 0, "too_close_to_tell": 3}, "mean_difference": 0.513, "mean_absolute_difference_as_percent_of_the_mean_size": 52.9, "mean_absolute_difference_in_changes_between_members_as_percent_of_their_mean_size": 112.5}, "B2GP-PLYP-D3(BJ) against ωB97M-V": {"on_each_member's_sign": {"agree": 3, "disagree": 0}, "on_each_pair's_order": {"agree": 0, "disagree": 0, "too_close_to_tell": 3}, "mean_difference": 0.19, "mean_absolute_difference_as_percent_of_the_mean_size": 19.6, "mean_absolute_difference_in_changes_between_members_as_percent_of_their_mean_size": 75.0}, "CCSD(T) against ωB97M-V": {"on_each_member's_sign": {"agree": 3, "disagree": 0}, "on_each_pair's_order": {"agree": 0, "disagree": 0, "too_close_to_tell": 3}, "mean_difference": 0.187, "mean_absolute_difference_as_percent_of_the_mean_size": 19.2, "mean_absolute_difference_in_changes_between_members_as_percent_of_their_mean_size": 87.5}}}, {"quantity": "the threshold at 0 K of dissociative ionisation, in eV", "methods_and_checks": ["A threshold is the least energy that an electron has to bring for the parts at rest, with no barrier or resonance calculated, and a negative one means that the step gives out energy. Single points in PySCF, in a triple-zeta basis with diffuse functions (quadruple zeta for CCSD(T)), on ωB97X-D3(BJ) structures, with a shared spin–orbit shift and, unless the value is vertical, zero-point energy. A member may never have been made. Each ion has the lowest form that any start reached. Other isomers weren't searched for, and may lie lower. The check that follows covers only the members that are marked as within it. On 16 measured thresholds of dissociative ionisation (of halomethanes, three hydrides and three carbonyls), ωB97M-V is off by a mean of 0.25 eV (2.1%), which passes the limit of 3% that was set beforehand, as do its trends."], "members": [{"member": "e⁻ + SiF3 → SiF2⁺ + F + 2 e⁻", "ωB97M-V": 15.06, "PBE0-D3(BJ)": 15.12, "r²SCAN-D4": 15.23, "B2GP-PLYP-D3(BJ)": 15.15, "CCSD(T)": 15.27}, {"member": "e⁻ + SiF2(OMe) → SiF(OMe)⁺ + F + 2 e⁻", "ωB97M-V": 13.84, "PBE0-D3(BJ)": 13.87, "r²SCAN-D4": 13.97, "B2GP-PLYP-D3(BJ)": 13.89, "CCSD(T)": 14.02}, {"member": "e⁻ + SiF(OMe)2 → Si(OMe)2⁺ + F + 2 e⁻", "ωB97M-V": 12.95, "PBE0-D3(BJ)": 12.95, "r²SCAN-D4": 13.05, "B2GP-PLYP-D3(BJ)": 12.96, "CCSD(T)": 13.11}], "agreement": {"margin": 0.05, "all methods": {"on_each_member's_sign": {"agree": 3, "disagree": 0}, "on_each_pair's_order": {"agree": 3, "disagree": 0}}, "PBE0-D3(BJ) against ωB97M-V": {"on_each_member's_sign": {"agree": 3, "disagree": 0}, "on_each_pair's_order": {"agree": 3, "disagree": 0}, "mean_difference": 0.03, "mean_absolute_difference_as_percent_of_the_mean_size": 0.2, "mean_absolute_difference_in_changes_between_members_as_percent_of_their_mean_size": 2.8}, "r²SCAN-D4 against ωB97M-V": {"on_each_member's_sign": {"agree": 3, "disagree": 0}, "on_each_pair's_order": {"agree": 3, "disagree": 0}, "mean_difference": 0.133, "mean_absolute_difference_as_percent_of_the_mean_size": 1.0, "mean_absolute_difference_in_changes_between_members_as_percent_of_their_mean_size": 3.3}, "B2GP-PLYP-D3(BJ) against ωB97M-V": {"on_each_member's_sign": {"agree": 3, "disagree": 0}, "on_each_pair's_order": {"agree": 3, "disagree": 0}, "mean_difference": 0.05, "mean_absolute_difference_as_percent_of_the_mean_size": 0.4, "mean_absolute_difference_in_changes_between_members_as_percent_of_their_mean_size": 3.8}, "CCSD(T) against ωB97M-V": {"on_each_member's_sign": {"agree": 3, "disagree": 0}, "on_each_pair's_order": {"agree": 3, "disagree": 0}, "mean_difference": 0.183, "mean_absolute_difference_as_percent_of_the_mean_size": 1.3, "mean_absolute_difference_in_changes_between_members_as_percent_of_their_mean_size": 2.4}}}, {"quantity": "the threshold at 0 K of dissociative attachment, with the electron on what remains, in eV", "methods_and_checks": ["A threshold is the least energy that an electron has to bring for the parts at rest, with no barrier or resonance calculated, and a negative one means that the step gives out energy. Single points in PySCF, in a triple-zeta basis with diffuse functions (quadruple zeta for CCSD(T)), on ωB97X-D3(BJ) structures, with a shared spin–orbit shift and, unless the value is vertical, zero-point energy. A member may never have been made. Each ion has the lowest form that any start reached. Other isomers weren't searched for, and may lie lower. Thresholds of attachment aren't checked against measurements."], "members": [{"member": "e⁻ + SiF3 → SiF2⁻ + F", "ωB97M-V": 4.07, "PBE0-D3(BJ)": 4.05, "r²SCAN-D4": 4.29, "B2GP-PLYP-D3(BJ)": 4.24, "CCSD(T)": 4.25}, {"member": "e⁻ + SiF2(OMe) → SiF(OMe)⁻ + F", "ωB97M-V": 4.41, "PBE0-D3(BJ)": 4.37, "r²SCAN-D4": 4.58, "B2GP-PLYP-D3(BJ)": 4.56, "CCSD(T)": 4.54}], "agreement": {"margin": 0.05, "all methods": {"on_each_member's_sign": {"agree": 2, "disagree": 0}, "on_each_pair's_order": {"agree": 1, "disagree": 0}}, "PBE0-D3(BJ) against ωB97M-V": {"on_each_member's_sign": {"agree": 2, "disagree": 0}, "on_each_pair's_order": {"agree": 1, "disagree": 0}, "mean_difference": -0.03, "mean_absolute_difference_as_percent_of_the_mean_size": 0.7, "mean_absolute_difference_in_changes_between_members_as_percent_of_their_mean_size": 5.9}, "r²SCAN-D4 against ωB97M-V": {"on_each_member's_sign": {"agree": 2, "disagree": 0}, "on_each_pair's_order": {"agree": 1, "disagree": 0}, "mean_difference": 0.195, "mean_absolute_difference_as_percent_of_the_mean_size": 4.6, "mean_absolute_difference_in_changes_between_members_as_percent_of_their_mean_size": 14.7}, "B2GP-PLYP-D3(BJ) against ωB97M-V": {"on_each_member's_sign": {"agree": 2, "disagree": 0}, "on_each_pair's_order": {"agree": 1, "disagree": 0}, "mean_difference": 0.16, "mean_absolute_difference_as_percent_of_the_mean_size": 3.8, "mean_absolute_difference_in_changes_between_members_as_percent_of_their_mean_size": 5.9}, "CCSD(T) against ωB97M-V": {"on_each_member's_sign": {"agree": 2, "disagree": 0}, "on_each_pair's_order": {"agree": 1, "disagree": 0}, "mean_difference": 0.155, "mean_absolute_difference_as_percent_of_the_mean_size": 3.7, "mean_absolute_difference_in_changes_between_members_as_percent_of_their_mean_size": 14.7}}}]}